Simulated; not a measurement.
{"formula": "C7H8N4S", "space_group": "P2_1", "property": "relaxed structure and formation energy", "method": {"name": "r²SCAN+rVV10", "program": "dft", "known_error": "On molecular and organic crystals with hydrogen in our tests, none with a Hubbard U, it put 14 formation energies 0.1 eV per atom below their measured enthalpies, and made volumes 5% too small, on average. Its competing phases and elements may have used any of our builds. Put on one zero, their energies agreed within 0.13 meV per atom in nine of ten, but about one magnetic run in fifty ended in another state."}, "notes": ["The hull is built from a list of measured and predicted phases of these elements, in the same method. Most of those were relaxed by a learned potential and then loosely by DFT, which in a few left the potential's cell as it was.", "The formation energy leaves out zero-point energy, which matters with so much hydrogen, and in our tests those of compounds rich in N–H bonds lay 0.06 to 0.19 eV per atom below their measured enthalpies.", "The cohesive energy is relative to free atoms, and not to free molecules.", "An organic compound can lie far above the hull and still keep, since its bonds change only over high barriers.", "The groups are judged by their atoms' distances, and leave out bonds to metals.", "A label such as C1 counts that element's sites, in the structure's order.", "The formation energy is relative to graphite, H₂ molecules, N₂ molecules and orthorhombic S₈.", "Our list of phases has no other structure of this formula, so none was compared.", "In a crystal of molecules, the gap in r²SCAN+rVV10 was typically 35 to 45% narrower than by G₀W₀ in our tests."], "values": {"formation_energy_eV_per_atom": -0.026, "energy_above_hull_meV_per_atom": 191, "cohesive_energy_eV_per_atom": 4.77, "band_gap_eV": 2.73, "gap_is_direct": false, "least_direct_gap_eV": 2.92, "density_g_per_cm3": 1.52, "volume_Å3_per_atom": 9.85, "magnetic_order": "none", "covalent_groups_of_non_metals_per_formula_unit": {"C7H8N4S": 1}, "dimensions_of_bonding": 0, "is_polar": true, "nearest_neighbours_Å": {"H–N": 1.03, "C–H": 1.08, "C–N": 1.31, "C–C": 1.41, "C–S": 1.68}, "neighbours": {"C1": "1 H at 1.09 Å and 2 N at 1.31 and 1.36 Å (N–C–N 125°)", "C2": "3 H at 1.09 Å and 1 C at 1.52 Å", "C3": "2 N at 1.34 and 1.35 Å and 1 C at 1.41 Å", "C4": "1 N at 1.38 Å, 1 C at 1.41 Å (N–C–C 112°) and 1 S at 1.68 Å", "C5": "2 H at 1.09 Å (108° apart), 1 N at 1.45 Å and 1 C at 1.52 Å (N–C–C 111°)", "C6": "3 C at 1.41 Å", "C7": "1 H at 1.08 Å, 1 N at 1.32 Å and 1 C at 1.41 Å (N–C–C 111°)", "H1": "1 N at 1.03 Å, facing 1 S at 2.36 Å (N–H···S 156°)", "H2, H3, H4, H5, H6, H7 and H8": "1 C at 1.08 to 1.09 Å", "N1": "2 C at 1.31 and 1.35 Å (113° apart)", "N2": "1 H at 1.03 Å and 2 C at 1.36 and 1.38 Å (C–N–C 125°)", "N3": "2 C at 1.34 and 1.45 Å and 1 N at 1.36 Å", "N4": "1 C at 1.32 Å and 1 N at 1.36 Å (C–N–N 107°)", "S": "1 C at 1.68 Å"}, "lowest_mixture_of_other_formulas": [{"formula": "C3H6N6", "space_group": "P2_1/c", "share_of_atoms": 0.333, "formation_energy_eV_per_atom": -0.23}, {"formula": "(NH4)2S", "space_group": "Fm-3m", "share_of_atoms": 0.321, "formation_energy_eV_per_atom": -0.377, "structure_is_from": "OQMD"}, {"formula": "C", "share_of_atoms": 0.283}, {"formula": "(NH4)2S5", "space_group": "P2_1/c", "share_of_atoms": 0.062, "formation_energy_eV_per_atom": -0.3, "structure_is_from": "the Materials Project"}], "energy_above_that_mixture_meV_per_atom": 191}, "measured": ["Measured at an unlisted temperature: a = 4.472 Å, b = 5.353 Å, c = 17.573 Å and β = 93.71° (Acta Crystallographica E, 2014; COD 2239910). The relaxed volume is 6.1% smaller. In the measured cell, the relaxed fractional coordinates put every atom but H within 0.16 Å of its measured place, and every H within 0.32 Å. A measured place of H is often rough, above all where it was found with X-rays, which hardly see H and put it too near the atom that it is bonded to.", "Measured: volume 10.49 Å³/atom (296 K, diffraction)."], "structure": {"cell": {"a": 4.23, "b": 5.436, "c": 17.138, "beta": 90.97}, "sites": [["C", "2a", 0.036, 0, 0.3537], ["C", "2a", 0.2195, 0.3672, 0.9477], ["C", "2a", 0.2678, 0.3618, 0.7427], ["C", "2a", 0.2757, 0.135, 0.621], ["C", "2a", 0.3597, 0.509, 0.8802], ["C", "2a", 0.3817, 0.1619, 0.6991], ["C", "2a", 0.4112, 0.5369, 0.249], ["H", "2a", 0.027, 0.8161, 0.4565], ["H", "2a", -0.0083, 0.2899, 0.9297], ["H", "2a", 0.207, 0.1249, 0.3804], ["H", "2a", 0.1876, 0.4864, 0.9981], ["H", "2a", 0.2039, 0.6562, 0.8596], ["H", "2a", 0.2706, 0.3733, 0.2581], ["H", "2a", 0.3751, 0.2158, 0.9647], ["H", "2a", 0.413, 0.0922, 0.1039], ["N", "2a", 0.057, 0.533, 0.7186], ["N", "2a", 0.0636, 0.3155, 0.5994], ["N", "2a", 0.4068, 0.3485, 0.8137], ["N", "2a", 0.398, 0.6498, 0.1805], ["S", "2a", 0.3878, 0.9169, 0.5581]], "relaxed_in": "r²SCAN+rVV10", "before_relaxation": {"source": "a measured one from the Crystallography Open Database", "space_group": "P2_1", "cell": {"a": 4.472, "b": 5.353, "c": 17.573, "beta": 93.71}, "sites": [["C", "2a", 0.0448, 0, 0.3556], ["C", "2a", 0.2207, 0.3631, 0.939], ["C", "2a", 0.2506, 0.3644, 0.7391], ["C", "2a", 0.2656, 0.1417, 0.62], ["C", "2a", 0.336, 0.512, 0.8749], ["C", "2a", 0.3666, 0.1713, 0.6972], ["C", "2a", 0.4271, 0.547, 0.251], ["H", "2a", 0.0256, 0.8294, 0.4491], ["H", "2a", 0.0355, 0.284, 0.9221], ["H", "2a", 0.1874, 0.1101, 0.377], ["H", "2a", 0.1876, 0.4719, 0.981], ["H", "2a", 0.1925, 0.6413, 0.8595], ["H", "2a", 0.3144, 0.4082, 0.263], ["H", "2a", 0.3652, 0.2379, 0.955], ["H", "2a", 0.4771, 0.0923, 0.1081], ["N", "2a", 0.0419, 0.5339, 0.7155], ["N", "2a", 0.0543, 0.3176, 0.5985], ["N", "2a", 0.3849, 0.3508, 0.8099], ["N", "2a", 0.417, 0.6548, 0.1838], ["S", "2a", 0.3799, 0.927, 0.5594]]}}, "notes_on_the_results": {"notes": ["DFT reaches this structure both by itself and after a learned potential has taken the relaxation's first steps. No distortion of lower symmetry was looked for, except any that an order of spins or orbitals brings, so the crystal may be unstable against one.", "Its volume ends 6% smaller than in the measured structure from which it began. The calculation leaves out thermal and zero-point expansion.", "The strongest bonds, judged by their lengths, form separate C₇H₈N₄S groups, and the shortest contact between those is H–H at 2.20 Å. Between atoms other than H it is C–C at 3.22 Å.", "No moments survive from a start with parallel spins.", "The band gap is indirect, from the zone-boundary point k = (0.5, 0, −0.5) to a point near k = (0.09, 0.43, 0). The least direct gap lies at a point near k = (0.07, 0.4, −0.09). Here k is in the reciprocal axes of the conventional cell."]}, "run_times": {"relaxation_and_ground_state": ["The learned potential PET-MAD, first guess at the structure, which DFT may not use (40 atoms): 21 s on 4 vCPUs (Intel Xeon).", "r²SCAN+rVV10 single point, 2 runs (40 atoms, 24 k-points, spin-polarised): 14 s each on 16 vCPUs (AMD EPYC).", "r²SCAN+rVV10 relaxation, 5 runs (40 atoms): from 8 s (24 k-points, 2 steps) to 25 s (24 k-points, 15 steps) on 16 vCPUs (AMD EPYC), summing to 76 s.", "r²SCAN+rVV10 single point with band energies, 3 runs (40 atoms, 24 k-points): from 11 s (bands at 25 k-points) to 18 s (bands at 70 k-points) on 16 vCPUs (AMD EPYC), summing to 43 s.", "Together these used 41 vCPU-minutes."]}}